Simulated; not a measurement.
{"subject": "A step of wet etching: the Si–O bond of Si(OH)F₂–OSi(OH)₃, attacked in water by two HF, with 3 further water molecules", "context": "The cluster is a free molecule that stands for one site of SiO₂, with no lattice to hold it. The etchant is met in concentrated HF. Clusters and etchants are crossed systematically, so this needn't be a workable etch, and one step's rate isn't a film's etch rate.", "cluster_smiles": "O[Si](O)(O)[O:2][Si:1](O)(F)F", "etchant_smiles": "[FH:3].F", "numbered_atoms": "1 is the centre, 2 leaves it, and 3 or an atom like it attacks. Protons on N, O, S and halogens are free to move, so the names are of the starting forms.", "total_charge": 0, "method": {"search": "A learned potential (OrbMol-v2), with a correction for the solvent that we fitted to DFT, searched at random for the complexes, intermediates and saddles, with protons passing directly or by way of the other molecules. It kept only paths on which the named etchant breaks the named bond, though a water may bind the centre too, and which leave the cluster's other bonds whole. So an attack by another of the molecules, on another bond or on a capping group may be faster. Most of that search ran on a quicker network that we taught to copy the potential, which then refined the lowest. All structures are closed shells, so no path by way of radicals, or of the solid's own electrons and holes, was searched.", "structures_and_vibrations": "B3LYP-D4 in PySCF, in a C-PCM continuum of water with SMD's radii (but at least 2 Å for metals), then converged the lowest candidates, followed each saddle downhill to both its ends by relaxations in short steps, and gave the vibrations, by differences of its forces. Its basis is def2-SVP on H to F, and def2-TZVP on heavier atoms without the main groups' f functions, with diffuse functions on N, chalcogens and halogens. Every structure, vibration and energy here is from DFT or beyond. ", "energies": "Final energies are single points by PySCF, in the def2-TZVPD basis with density fitting, in SMD's continuum of water at 25 °C, with SMD18's radii for Br and I and at least 2 Å for each metal. Elements past Kr have def2's scalar-relativistic core potentials, and there is no other relativity, no spin–orbit coupling and no counterpoise correction. The second continuum is C-PCM, with 1.2 times the van der Waals radii (1.32 Å for H, and at least 2.4 Å for metals) and no surface tensions. The values in a vacuum are on the same structures. There most ions with two or more negative charges don't bind their last electrons, which only the basis holds in. CCSD(T) is a composite estimate of its basis limit in a vacuum, with ωB97M-V's solvation energy added: Hartree–Fock in quadruple zeta, MP2's correlation extrapolated from triple and quadruple zeta (both by PySCF), and Psi4's DLPNO-CCSD(T) less its local MP2 in triple zeta, with its normal cut-offs, but for a tight one on pairs and looser ones on triples. The bases are jun-cc-pV(n+d)Z for H, B to F and Al to Cl, cc-pwCVnZ for the d block, and aug-cc-pwCVnZ less its highest diffuse shell for the heavier p block, with core potentials from Cu on. The d block's outer cores and the heavier p block's d shells are correlated, and other cores are frozen. On 14 small reactions of ours, the local approximation was 0.014 eV (0.6% of their mean size) from canonical CCSD(T) on average, and at most 0.04 eV (3%), and bound every complex a little too weakly.", "charges_and_bond_orders": "Charges, Wiberg's bond orders (both in intrinsic atomic orbitals) and frontier levels are ωB97M-V's in SMD. Atoms are numbered by their lines in that point's own structure, and angles are in degrees.", "free_energies": "A free energy adds to each method's energy the zero-point and thermal terms of a rigid rotor and harmonic oscillator, with Grimme's free-rotor entropy for soft modes, at 1 mol/L. Each state is the lowest arrangement that was found for it, with no symmetry number or entropy of conformers, so values are for one bond. Changes of conformer and of hydrogen bonds, the moves of protons away from an intermediate's centre or within the reactants' and products' complexes, and a metal's uptake of water are all taken to be fast.", "barriers_and_rates": "The barrier is the largest rise in free energy along the path, from the separate reactants, their complex, or any intermediate that is reached before that rise's top. B3LYP-D4, with estimated thermal terms, judges which minima off the path are so reached. But where such a minimum seemed deep enough to raise the barrier, and its way in lay within about 30 kJ/mol of that top, ωB97M-V at 25 °C settles it for all methods. Every method's barrier is along the path that is lowest by ωB97M-V, which needn't be its own lowest. Rates are Eyring's, with no tunnelling or recrossing. The continuum is that of pure water at 25 °C at every temperature, which is a rough stand-in for a hot or concentrated bath, and its own entropy is counted in the energy. Bringing molecules together costs a gas's entropy here, so a barrier from the separate reactants probably grows too fast with temperature, by roughly 15 kJ/mol in 100 K, and these rates give no reliable activation energy."}, "known_errors": "These calculations missed their check against measurements, in every method. On 31 measured rates of molecules in water, ωB97M-V's barriers are 13 kJ/mol (17%) off on average, which is over a hundredfold in rate. It orders 49 of 53 clearly different pairs of molecules' rates rightly, but its differences are about as far off as the measured ones are large. Against 19 etch rates of Si, Ge and their compounds, each taken as one site's barrier, it's 27 kJ/mol (30%) off, and orders only 16 of 21 clear pairs rightly, so it doesn't predict selectivities. Its 22 activation energies are 30 kJ/mol (51%) too low on average. No molecule tested an oxidation, fluoride's attack on Si, or any bond of Si or Ge but Si–O, and nothing tested HfO₂, ZrO₂, a low-k film or any III–V compound but AlN. For Si–O bonds, ωB97M-V's barriers are 13 kJ/mol (19%) too high on average for four methylsiloxanes with H₃O⁺ and OH⁻, but 30 (30%) too low against six etch rates of silica. In our own tests, three new searches in place of the one, with an earlier and less thorough way of following them up, moved 102 barriers by 4 kJ/mol (6%) on average, 13 of them by over 10, and by at most 26. Converging and vibrating the structures again in a triple-zeta basis on every atom moved 21 smaller cases' barriers by 1.2 kJ/mol (1.4%) on average, and by at most 4. The forces leave out the grid's response. Adding it, on a finer grid, moved 34 structures' free energies by 0.3 kJ/mol on average (0.4% of a typical barrier), and by at most 3.", "separate_reactants": {"about": "The zero of every level is the cluster alone at 1 mol/L, and the etchant together with its waters at 1 mol/L, each in the continuum. That leaves out the coming together of HF and HF from a dilute bath, whose free energy is +4 kJ/mol by ωB97M-V at 1 mol/L, from three waters round each.", "cluster": {"centre": "Si6", "centre's_charge": 2.1, "centre's_neighbours": [{"atoms": "Si6–O5", "group": "O(Si), which leaves", "length_ang": 1.592, "bond_order": 0.76, "charge": -1.03, "hydrogen_bonds_accepted": 0}, {"atoms": "Si6–O7", "group": "OH", "length_ang": 1.607, "bond_order": 0.8, "charge": -0.91, "hydrogen_bonds_accepted": 0, "angle_from_the_leaving_atom": 111}, {"atoms": "Si6–F8", "group": "F", "length_ang": 1.597, "bond_order": 0.64, "charge": -0.58, "hydrogen_bonds_accepted": 0, "angle_from_the_leaving_atom": 110}, {"atoms": "Si6–F9", "group": "F", "length_ang": 1.595, "bond_order": 0.65, "charge": -0.57, "hydrogen_bonds_accepted": 0, "angle_from_the_leaving_atom": 109}], "highest_filled_eV": -11.676, "lowest_empty_eV": 0.455}, "etchant_with_its_waters": {"molecules": "2 HF + 3 H₂O", "highest_filled_eV": -11.835}}, "mechanism": "associative: the centre takes a new group, and the bond breaks afterwards", "lowest_path_found": [{"point": "the reactants' complex", "molecules": "Si₂H₄O₅F₂ + HF₂⁻ + H₃O⁺ + 2 H₂O", "free_energy_at_25_C_kJ_per_mol": {"ωB97M-V": 14.0, "PBE0-D3(BJ)": 6.6, "r²SCAN-D4": 1.1, "LC-ωPBE-D3(BJ)": 14.6, "ωB97M-V in C-PCM": 20.9}, "energy_without_thermal_terms_by_ωB97M-V_kJ_per_mol": -55.1, "centre": "Si6", "centre's_charge": 2.08, "centre's_neighbours": [{"atoms": "Si6–O5", "group": "O(Si), which leaves", "length_ang": 1.599, "bond_order": 0.74, "charge": -1.02, "hydrogen_bonds_accepted": 0}, {"atoms": "Si6–O7", "group": "OH", "length_ang": 1.598, "bond_order": 0.83, "charge": -0.93, "hydrogen_bonds_accepted": 0, "angle_from_the_leaving_atom": 116}, {"atoms": "Si6–F8", "group": "F", "length_ang": 1.598, "bond_order": 0.64, "charge": -0.58, "hydrogen_bonds_accepted": 0, "angle_from_the_leaving_atom": 107}, {"atoms": "Si6–F9", "group": "F", "length_ang": 1.596, "bond_order": 0.64, "charge": -0.58, "hydrogen_bonds_accepted": 0, "angle_from_the_leaving_atom": 110}]}, {"point": "saddle 1", "what": "Between the two ends of its descents, Si6–F11 forms.", "unstable_mode_per_cm": "201i", "that_mode_mostly_changes": ["Si6–F11"], "free_energy_at_25_C_kJ_per_mol": {"ωB97M-V": 33.4, "PBE0-D3(BJ)": 34.3, "r²SCAN-D4": 26.0, "LC-ωPBE-D3(BJ)": 37.8, "ωB97M-V in C-PCM": 41.4}, "energy_without_thermal_terms_by_ωB97M-V_kJ_per_mol": -39.3, "centre": "Si6", "centre's_charge": 2.04, "centre's_neighbours": [{"atoms": "Si6–O5", "group": "O(Si), which leaves", "length_ang": 1.605, "bond_order": 0.72, "charge": -1.02, "hydrogen_bonds_accepted": 0}, {"atoms": "Si6–O7", "group": "OH", "length_ang": 1.633, "bond_order": 0.75, "charge": -0.88, "hydrogen_bonds_accepted": 1, "angle_from_the_leaving_atom": 120}, {"atoms": "Si6–F8", "group": "F", "length_ang": 1.628, "bond_order": 0.59, "charge": -0.61, "hydrogen_bonds_accepted": 0, "angle_from_the_leaving_atom": 101}, {"atoms": "Si6–F9", "group": "F", "length_ang": 1.602, "bond_order": 0.64, "charge": -0.57, "hydrogen_bonds_accepted": 0, "angle_from_the_leaving_atom": 115}, {"atoms": "Si6–F11", "group": "F", "length_ang": 2.234, "bond_order": 0.2, "charge": -0.59, "hydrogen_bonds_accepted": 2, "angle_from_the_leaving_atom": 84}]}, {"point": "intermediate 1", "what": "an adduct", "molecules": "Si₂H₄O₅F₃⁻ + HF + H₃O⁺ + 2 H₂O", "free_energy_at_25_C_kJ_per_mol": {"ωB97M-V": 7.8, "PBE0-D3(BJ)": 7.1, "r²SCAN-D4": -1.4, "LC-ωPBE-D3(BJ)": 8.9, "ωB97M-V in C-PCM": 18.4}, "energy_without_thermal_terms_by_ωB97M-V_kJ_per_mol": -65.1, "centre": "Si6", "centre's_charge": 2.01, "centre's_neighbours": [{"atoms": "Si6–O5", "group": "O(Si), which leaves", "length_ang": 1.656, "bond_order": 0.67, "charge": -1.02, "hydrogen_bonds_accepted": 0}, {"atoms": "Si6–O7", "group": "OH", "length_ang": 1.673, "bond_order": 0.68, "charge": -0.86, "hydrogen_bonds_accepted": 1, "angle_from_the_leaving_atom": 122}, {"atoms": "Si6–F8", "group": "F", "length_ang": 1.709, "bond_order": 0.48, "charge": -0.61, "hydrogen_bonds_accepted": 1, "angle_from_the_leaving_atom": 91}, {"atoms": "Si6–F9", "group": "F", "length_ang": 1.72, "bond_order": 0.49, "charge": -0.63, "hydrogen_bonds_accepted": 1, "angle_from_the_leaving_atom": 92}, {"atoms": "Si6–F11", "group": "F", "length_ang": 1.633, "bond_order": 0.6, "charge": -0.6, "hydrogen_bonds_accepted": 0, "angle_from_the_leaving_atom": 117}]}, {"point": "saddle 2", "what": "Between the two ends of its descents, H18 moves from O14 to O7, H19 moves from F10 to O14 and H26 moves from O13 to F10.", "unstable_mode_per_cm": "460i", "that_mode_mostly_changes": ["O14–H18", "O7–H18"], "free_energy_at_25_C_kJ_per_mol": {"ωB97M-V": 16.9, "PBE0-D3(BJ)": 16.0, "r²SCAN-D4": 6.6, "LC-ωPBE-D3(BJ)": 18.2, "ωB97M-V in C-PCM": 23.3}, "energy_without_thermal_terms_by_ωB97M-V_kJ_per_mol": -54.1, "centre": "Si6", "centre's_charge": 2.03, "centre's_neighbours": [{"atoms": "Si6–O5", "group": "O(Si), which leaves", "length_ang": 1.654, "bond_order": 0.66, "charge": -1.02, "hydrogen_bonds_accepted": 0}, {"atoms": "Si6–O7", "group": "OH₂", "length_ang": 1.723, "bond_order": 0.58, "charge": -0.77, "hydrogen_bonds_accepted": 0, "angle_from_the_leaving_atom": 115}, {"atoms": "Si6–F8", "group": "F", "length_ang": 1.682, "bond_order": 0.53, "charge": -0.64, "hydrogen_bonds_accepted": 0, "angle_from_the_leaving_atom": 94}, {"atoms": "Si6–F9", "group": "F", "length_ang": 1.686, "bond_order": 0.52, "charge": -0.64, "hydrogen_bonds_accepted": 0, "angle_from_the_leaving_atom": 94}, {"atoms": "Si6–F11", "group": "F", "length_ang": 1.636, "bond_order": 0.61, "charge": -0.59, "hydrogen_bonds_accepted": 0, "angle_from_the_leaving_atom": 118}], "other_changing_bonds": [{"atoms": "O7–H18", "length_ang": 1.166, "bond_order": 0.46}, {"atoms": "F10–H26", "length_ang": 1.064, "bond_order": 0.49}, {"atoms": "O13–H26", "length_ang": 1.312, "bond_order": 0.33}, {"atoms": "O14–H18", "length_ang": 1.262, "bond_order": 0.37}]}, {"point": "intermediate 2", "what": "an adduct", "molecules": "Si₂H₅O₅F₃ + HF + 3 H₂O", "free_energy_at_25_C_kJ_per_mol": {"ωB97M-V": 9.0, "PBE0-D3(BJ)": 11.1, "r²SCAN-D4": 5.3, "LC-ωPBE-D3(BJ)": 13.6, "ωB97M-V in C-PCM": 13.8}, "energy_without_thermal_terms_by_ωB97M-V_kJ_per_mol": -66.1, "centre": "Si6", "centre's_charge": 2.05, "centre's_neighbours": [{"atoms": "Si6–O5", "group": "O(Si), which leaves", "length_ang": 1.629, "bond_order": 0.69, "charge": -1.03, "hydrogen_bonds_accepted": 0}, {"atoms": "Si6–O7", "group": "OH₂", "length_ang": 1.876, "bond_order": 0.42, "charge": -0.71, "hydrogen_bonds_accepted": 0, "angle_from_the_leaving_atom": 91}, {"atoms": "Si6–F8", "group": "F", "length_ang": 1.625, "bond_order": 0.61, "charge": -0.59, "hydrogen_bonds_accepted": 0, "angle_from_the_leaving_atom": 118}, {"atoms": "Si6–F9", "group": "F", "length_ang": 1.624, "bond_order": 0.61, "charge": -0.59, "hydrogen_bonds_accepted": 0, "angle_from_the_leaving_atom": 118}, {"atoms": "Si6–F11", "group": "F", "length_ang": 1.663, "bond_order": 0.56, "charge": -0.62, "hydrogen_bonds_accepted": 0, "angle_from_the_leaving_atom": 97}]}, {"point": "saddle 3", "what": "Between the two ends of its descents, Si6–F10 forms and H26 moves from F10 to O13.", "unstable_mode_per_cm": "106i", "that_mode_mostly_changes": ["Si6–F10", "O13–H26", "F10–H26"], "free_energy_at_25_C_kJ_per_mol": {"ωB97M-V": 23.5, "PBE0-D3(BJ)": 35.0, "r²SCAN-D4": 19.6, "LC-ωPBE-D3(BJ)": 33.8, "ωB97M-V in C-PCM": 35.0}, "energy_without_thermal_terms_by_ωB97M-V_kJ_per_mol": -55.7, "centre": "Si6", "centre's_charge": 2.01, "centre's_neighbours": [{"atoms": "Si6–O5", "group": "O(Si), which leaves", "length_ang": 1.666, "bond_order": 0.64, "charge": -1.03, "hydrogen_bonds_accepted": 0}, {"atoms": "Si6–O7", "group": "OH₂", "length_ang": 1.834, "bond_order": 0.45, "charge": -0.69, "hydrogen_bonds_accepted": 0, "angle_from_the_leaving_atom": 87}, {"atoms": "Si6–F8", "group": "F", "length_ang": 1.629, "bond_order": 0.58, "charge": -0.61, "hydrogen_bonds_accepted": 0, "angle_from_the_leaving_atom": 102}, {"atoms": "Si6–F9", "group": "F", "length_ang": 1.652, "bond_order": 0.57, "charge": -0.61, "hydrogen_bonds_accepted": 0, "angle_from_the_leaving_atom": 158}, {"atoms": "Si6–F10", "group": "FH", "length_ang": 2.528, "bond_order": 0.11, "charge": -0.57, "hydrogen_bonds_accepted": 1, "angle_from_the_leaving_atom": 81}, {"atoms": "Si6–F11", "group": "F", "length_ang": 1.659, "bond_order": 0.56, "charge": -0.62, "hydrogen_bonds_accepted": 0, "angle_from_the_leaving_atom": 93}], "other_changing_bonds": [{"atoms": "F10–H26", "length_ang": 1.125, "bond_order": 0.42}, {"atoms": "O13–H26", "length_ang": 1.23, "bond_order": 0.4}]}, {"point": "intermediate 3", "what": "an adduct", "molecules": "Si₂H₅O₅F₄⁻ + H₃O⁺ + 2 H₂O", "free_energy_at_25_C_kJ_per_mol": {"ωB97M-V": -5.4, "PBE0-D3(BJ)": 7.5, "r²SCAN-D4": -6.8, "LC-ωPBE-D3(BJ)": 3.4, "ωB97M-V in C-PCM": 6.6}, "energy_without_thermal_terms_by_ωB97M-V_kJ_per_mol": -93.4, "centre": "Si6", "centre's_charge": 1.99, "centre's_neighbours": [{"atoms": "Si6–O5", "group": "O(Si), which leaves", "length_ang": 1.711, "bond_order": 0.57, "charge": -1.04, "hydrogen_bonds_accepted": 0}, {"atoms": "Si6–O7", "group": "OH₂", "length_ang": 1.95, "bond_order": 0.36, "charge": -0.69, "hydrogen_bonds_accepted": 0, "angle_from_the_leaving_atom": 87}, {"atoms": "Si6–F8", "group": "F", "length_ang": 1.741, "bond_order": 0.46, "charge": -0.6, "hydrogen_bonds_accepted": 1, "angle_from_the_leaving_atom": 88}, {"atoms": "Si6–F9", "group": "F", "length_ang": 1.673, "bond_order": 0.54, "charge": -0.64, "hydrogen_bonds_accepted": 0, "angle_from_the_leaving_atom": 96}, {"atoms": "Si6–F10", "group": "F", "length_ang": 1.687, "bond_order": 0.52, "charge": -0.64, "hydrogen_bonds_accepted": 0, "angle_from_the_leaving_atom": 92}, {"atoms": "Si6–F11", "group": "F", "length_ang": 1.687, "bond_order": 0.53, "charge": -0.64, "hydrogen_bonds_accepted": 0, "angle_from_the_leaving_atom": 170}]}, {"point": "saddle 4", "what": "Between the two ends of its descents, H19 moves from O13 to O5.", "unstable_mode_per_cm": "443i", "that_mode_mostly_changes": ["O5–H19", "O13–H19"], "free_energy_at_25_C_kJ_per_mol": {"ωB97M-V": -10.3, "PBE0-D3(BJ)": 3.4, "r²SCAN-D4": -14.4, "LC-ωPBE-D3(BJ)": -2.5, "ωB97M-V in C-PCM": 1.5}, "energy_without_thermal_terms_by_ωB97M-V_kJ_per_mol": -88.5, "note": "By ωB97M-V, with the thermal terms, it lies under a neighbouring minimum, and so is no barrier from that side.", "centre": "Si6", "centre's_charge": 1.99, "centre's_neighbours": [{"atoms": "Si6–O5", "group": "O(Si), which leaves", "length_ang": 1.852, "bond_order": 0.43, "charge": -0.93, "hydrogen_bonds_accepted": 1}, {"atoms": "Si6–O7", "group": "OH₂", "length_ang": 1.866, "bond_order": 0.42, "charge": -0.7, "hydrogen_bonds_accepted": 0, "angle_from_the_leaving_atom": 88}, {"atoms": "Si6–F8", "group": "F", "length_ang": 1.674, "bond_order": 0.54, "charge": -0.64, "hydrogen_bonds_accepted": 0, "angle_from_the_leaving_atom": 177}, {"atoms": "Si6–F9", "group": "F", "length_ang": 1.692, "bond_order": 0.52, "charge": -0.62, "hydrogen_bonds_accepted": 1, "angle_from_the_leaving_atom": 90}, {"atoms": "Si6–F10", "group": "F", "length_ang": 1.674, "bond_order": 0.53, "charge": -0.64, "hydrogen_bonds_accepted": 0, "angle_from_the_leaving_atom": 88}, {"atoms": "Si6–F11", "group": "F", "length_ang": 1.68, "bond_order": 0.51, "charge": -0.63, "hydrogen_bonds_accepted": 0, "angle_from_the_leaving_atom": 88}], "other_changing_bonds": [{"atoms": "O5–H19", "length_ang": 1.245, "bond_order": 0.37}, {"atoms": "O13–H19", "length_ang": 1.177, "bond_order": 0.45}]}, {"point": "intermediate 4", "what": "an adduct", "molecules": "Si₂H₆O₅F₄ + 3 H₂O", "free_energy_at_25_C_kJ_per_mol": {"ωB97M-V": -18.3, "PBE0-D3(BJ)": -1.9, "r²SCAN-D4": -17.1, "LC-ωPBE-D3(BJ)": -8.4, "ωB97M-V in C-PCM": -8.7}, "energy_without_thermal_terms_by_ωB97M-V_kJ_per_mol": -97.7, "centre": "Si6", "centre's_charge": 2.0, "centre's_neighbours": [{"atoms": "Si6–O5", "group": "OH(Si), which leaves", "length_ang": 1.909, "bond_order": 0.38, "charge": -0.86, "hydrogen_bonds_accepted": 0}, {"atoms": "Si6–O7", "group": "OH₂", "length_ang": 1.856, "bond_order": 0.43, "charge": -0.7, "hydrogen_bonds_accepted": 0, "angle_from_the_leaving_atom": 87}, {"atoms": "Si6–F8", "group": "F", "length_ang": 1.666, "bond_order": 0.55, "charge": -0.63, "hydrogen_bonds_accepted": 0, "angle_from_the_leaving_atom": 177}, {"atoms": "Si6–F9", "group": "F", "length_ang": 1.667, "bond_order": 0.55, "charge": -0.63, "hydrogen_bonds_accepted": 0, "angle_from_the_leaving_atom": 89}, {"atoms": "Si6–F10", "group": "F", "length_ang": 1.665, "bond_order": 0.53, "charge": -0.64, "hydrogen_bonds_accepted": 0, "angle_from_the_leaving_atom": 87}, {"atoms": "Si6–F11", "group": "F", "length_ang": 1.685, "bond_order": 0.51, "charge": -0.62, "hydrogen_bonds_accepted": 0, "angle_from_the_leaving_atom": 86}]}, {"point": "saddle 5", "what": "Between the two ends of its descents, Si6–O5 breaks.", "unstable_mode_per_cm": "45i", "that_mode_mostly_changes": ["O5–Si6"], "free_energy_at_25_C_kJ_per_mol": {"ωB97M-V": 4.5, "PBE0-D3(BJ)": 13.1, "r²SCAN-D4": 0.7, "LC-ωPBE-D3(BJ)": 13.6, "ωB97M-V in C-PCM": 11.3}, "energy_without_thermal_terms_by_ωB97M-V_kJ_per_mol": -71.0, "centre": "Si6", "centre's_charge": 2.06, "centre's_neighbours": [{"atoms": "Si6–O5", "group": "OH(Si), which leaves", "length_ang": 3.045, "bond_order": 0.04, "charge": -0.91, "hydrogen_bonds_accepted": 0}, {"atoms": "Si6–O7", "group": "OH₂", "length_ang": 1.728, "bond_order": 0.56, "charge": -0.73, "hydrogen_bonds_accepted": 0, "angle_from_the_leaving_atom": 73}, {"atoms": "Si6–F8", "group": "F", "length_ang": 1.619, "bond_order": 0.61, "charge": -0.6, "hydrogen_bonds_accepted": 0, "angle_from_the_leaving_atom": 176}, {"atoms": "Si6–F9", "group": "F", "length_ang": 1.636, "bond_order": 0.6, "charge": -0.6, "hydrogen_bonds_accepted": 0, "angle_from_the_leaving_atom": 72}, {"atoms": "Si6–F10", "group": "F", "length_ang": 1.681, "bond_order": 0.52, "charge": -0.61, "hydrogen_bonds_accepted": 1, "angle_from_the_leaving_atom": 81}, {"atoms": "Si6–F11", "group": "F", "length_ang": 1.659, "bond_order": 0.56, "charge": -0.63, "hydrogen_bonds_accepted": 0, "angle_from_the_leaving_atom": 87}]}, {"point": "the products' complex", "molecules": "SiHOF₄⁻ + SiH₄O₄ + H₃O⁺ + 2 H₂O", "free_energy_at_25_C_kJ_per_mol": {"ωB97M-V": -7.7, "PBE0-D3(BJ)": -3.6, "r²SCAN-D4": -12.7, "LC-ωPBE-D3(BJ)": -0.2, "ωB97M-V in C-PCM": 6.4}, "energy_without_thermal_terms_by_ωB97M-V_kJ_per_mol": -82.1, "centre": "Si6", "centre's_charge": 2.06, "centre's_neighbours": [{"atoms": "Si6–O5", "group": "OH(Si), which leaves", "length_ang": 3.838, "bond_order": 0, "charge": -0.93, "hydrogen_bonds_accepted": 0}, {"atoms": "Si6–O7", "group": "OH", "length_ang": 1.682, "bond_order": 0.66, "charge": -0.85, "hydrogen_bonds_accepted": 2}, {"atoms": "Si6–F8", "group": "F", "length_ang": 1.674, "bond_order": 0.55, "charge": -0.63, "hydrogen_bonds_accepted": 0}, {"atoms": "Si6–F9", "group": "F", "length_ang": 1.721, "bond_order": 0.47, "charge": -0.59, "hydrogen_bonds_accepted": 2}, {"atoms": "Si6–F10", "group": "F", "length_ang": 1.625, "bond_order": 0.61, "charge": -0.59, "hydrogen_bonds_accepted": 0}, {"atoms": "Si6–F11", "group": "F", "length_ang": 1.626, "bond_order": 0.61, "charge": -0.59, "hydrogen_bonds_accepted": 0}]}], "barrier": {"at_25_C_kJ_per_mol": {"ωB97M-V": 33.4, "PBE0-D3(BJ)": 35.0, "r²SCAN-D4": 26.0, "LC-ωPBE-D3(BJ)": 37.8, "ωB97M-V in C-PCM": 41.4}, "range_over_the_methods_kJ_per_mol": 15.4, "that_range_as_percent_of_ωB97M-V's_barrier": 46, "by_ωB97M-V_it_runs": "from the separate reactants to saddle 1", "its_parts_by_ωB97M-V_kJ_per_mol": {"energy_in_a_vacuum": -15.0, "the_continuum": -24.3, "zero_point_energy": 13.4, "thermal_enthalpy": -2.8, "minus_T_times_entropy": 62.1}, "the_same_rise_by_the_structures'_B3LYP-D4_kJ_per_mol": 24.9}, "rates": [{"celsius": 25, "barrier_by_ωB97M-V_kJ_per_mol": 33.4, "log10_of_the_rate_per_second_with_1_mol_per_L_of_etchant_with_its_parts_together": {"ωB97M-V": 6.9, "PBE0-D3(BJ)": 6.7, "r²SCAN-D4": 8.2, "LC-ωPBE-D3(BJ)": 6.2, "ωB97M-V in C-PCM": 5.5}}, {"celsius": 80, "barrier_by_ωB97M-V_kJ_per_mol": 45.1, "log10_of_the_rate_per_second_with_1_mol_per_L_of_etchant_with_its_parts_together": {"ωB97M-V": 6.2, "PBE0-D3(BJ)": 5.9, "r²SCAN-D4": 7.3, "LC-ωPBE-D3(BJ)": 5.6, "ωB97M-V in C-PCM": 5.0}}], "another_path": {"mechanism": "associative: the centre takes a new group, and the bond breaks afterwards", "points": ["the reactants' complex", "saddle 1", "intermediate 1", {"point": "saddle 6", "what": "Between the two ends of its descents, Si6–O5 breaks, H20 moves from F11 to O5 and H23 moves from O13 to F11.", "unstable_mode_per_cm": "116i", "that_mode_mostly_changes": ["O5–Si6"], "free_energy_at_25_C_kJ_per_mol": {"ωB97M-V": 34.7, "PBE0-D3(BJ)": 38.2, "r²SCAN-D4": 27.5, "LC-ωPBE-D3(BJ)": 42.5, "ωB97M-V in C-PCM": 41.4}, "energy_without_thermal_terms_by_ωB97M-V_kJ_per_mol": -38.8, "centre": "Si6", "centre's_charge": 2.06, "centre's_neighbours": [{"atoms": "Si6–O5", "group": "OH(Si), which leaves", "length_ang": 2.223, "bond_order": 0.23, "charge": -0.89, "hydrogen_bonds_accepted": 0}, {"atoms": "Si6–O7", "group": "OH", "length_ang": 1.605, "bond_order": 0.82, "charge": -0.92, "hydrogen_bonds_accepted": 0, "angle_from_the_leaving_atom": 87}, {"atoms": "Si6–F8", "group": "F", "length_ang": 1.603, "bond_order": 0.63, "charge": -0.58, "hydrogen_bonds_accepted": 0, "angle_from_the_leaving_atom": 80}, {"atoms": "Si6–F9", "group": "F", "length_ang": 1.629, "bond_order": 0.59, "charge": -0.61, "hydrogen_bonds_accepted": 0, "angle_from_the_leaving_atom": 174}, {"atoms": "Si6–F10", "group": "F", "length_ang": 1.609, "bond_order": 0.61, "charge": -0.57, "hydrogen_bonds_accepted": 0, "angle_from_the_leaving_atom": 80}], "other_changing_bonds": [{"atoms": "O5–H20", "length_ang": 1.02, "bond_order": 0.65}, {"atoms": "F11–H20", "length_ang": 1.476, "bond_order": 0.17}, {"atoms": "F11–H23", "length_ang": 1.231, "bond_order": 0.33}, {"atoms": "O13–H23", "length_ang": 1.13, "bond_order": 0.5}]}, "the products' complex"], "barrier_at_25_C_kJ_per_mol": {"ωB97M-V": 34.7, "PBE0-D3(BJ)": 38.2, "r²SCAN-D4": 28.9, "LC-ωPBE-D3(BJ)": 42.5, "ωB97M-V in C-PCM": 41.4}}, "net_reaction": {"about": "That bond's reaction with the neutral reagent, between separate molecules in the continuum with no explicit water, each at 1 mol/L but for water, which is pure. Against eight measured equilibria, ωB97M-V's net reactions are 28 kJ/mol (109%) too favourable for the four in which HF replaces a borate's OH, and 6 (47%) off on average for the rest. Against the NBS tables (Wagman et al., J. Phys. Chem. Ref. Data 11, Suppl. 2, 1982), ωB97M-V in SMD hydrates a lone HF 14 kJ/mol (43%) too weakly, and a water 4 kJ/mol (16%) too strongly, which by itself makes the side with HF too high.", "smiles": "F + O[Si](O)(O)O[Si](O)(F)F >> O[Si](F)(F)F + O[Si](O)(O)O", "free_energy_at_25_C_kJ_per_mol": {"ωB97M-V": -22.5, "PBE0-D3(BJ)": -21.0, "r²SCAN-D4": -25.7, "LC-ωPBE-D3(BJ)": -18.8, "CCSD(T)": -22.6, "ωB97M-V in C-PCM": -18.9}, "energy_without_thermal_terms_by_ωB97M-V_kJ_per_mol": -11.9}, "other_saddles_or_held_points": {"about": "These are the structures' own B3LYP-D4 energies, with no thermal terms, above the reactants' complex. None is on the paths above.", "list": [{"between": ["intermediate 3", "intermediate 1"], "is_a_saddle": true, "energy_kJ_per_mol": 48.9, "changing_bonds_ang": ["Si–F 2.27", "O–H 1.37", "F–H 1.05", "O–H 1.09", "O–H 1.34"]}]}, "starts_in_the_search": 9886, "series": ["Si–OSi(OH)₃, with OH or F on the centre, in which what changes is the number of F groups on the centre", "M(OH)F₂–OM(OH)₃, in which what changes is the element M", "Si(OH)F₂–OSi(OH)₃ with each etchant"], "structures_ang": {"the separate cluster": ["O -1.873 1.685 -0.777", "Si -0.954 0.345 -0.823", "O -0.607 0.201 -2.406", "O -1.655 -0.974 -0.166", "O 0.406 0.544 0.062", "Si 1.476 0.082 1.145", "O 1.828 -1.475 0.961", "F 0.938 0.383 2.619", "F 2.775 0.997 1.005", "H -2.226 1.993 0.071", "H -0.064 -0.541 -2.711", "H -2.493 -1.302 -0.526", "H 2.450 -1.937 1.546"], "the reactants' complex": ["O -2.202 2.990 0.085", "Si -1.110 1.788 0.030", "O -0.026 1.985 -1.198", "O -0.442 1.787 1.500", "O -1.781 0.351 -0.343", "Si -2.672 -0.952 -0.093", "O -2.199 -1.892 1.110", "F -2.748 -1.749 -1.475", "F -4.184 -0.532 0.204", "F 0.352 -2.161 1.459", "F 1.221 -0.170 2.173", "O 0.640 -2.161 -1.216", "O 1.772 0.069 -1.634", "O 3.225 0.330 0.438", "H -2.711 3.217 -0.708", "H 0.435 2.836 -1.280", "H 0.185 1.071 1.764", "H -1.229 -2.034 1.290", "H 0.603 -2.270 -0.237", "H 0.800 -1.152 1.837", "H 1.154 -2.913 -1.549", "H 1.307 -0.850 -1.495", "H 1.072 0.780 -1.555", "H 2.403 0.203 -0.822", "H 2.567 0.199 1.160", "H 3.570 1.229 0.558"], "saddle 1": ["O -1.885 3.002 -0.653", "Si -0.688 2.091 -0.028", "O 0.578 3.097 0.061", "O -1.131 1.457 1.431", "O -0.361 0.772 -0.899", "Si 0.145 -0.299 -1.983", "O 0.226 -1.882 -1.589", "F -1.159 -0.405 -2.951", "F 1.180 0.278 -3.061", "F 2.923 1.822 -0.322", "F 2.017 -0.287 -0.764", "O -0.767 -1.077 2.036", "O -1.806 -2.580 0.239", "O 1.730 -1.288 1.682", "H -2.790 2.655 -0.663", "H 1.484 2.723 -0.014", "H -1.397 2.044 2.156", "H 0.998 -2.147 -1.064", "H 2.558 0.889 -0.531", "H 2.045 -2.206 1.681", "H -1.235 -1.657 1.326", "H -0.959 -0.113 1.829", "H -1.191 -2.457 -0.516", "H -2.673 -2.283 -0.083", "H 1.898 -0.945 0.770", "H 0.258 -1.204 1.910"], "intermediate 1": ["O 3.372 0.806 -0.701", "Si 2.273 0.651 0.498", "O 2.023 -0.922 0.931", "O 2.837 1.386 1.840", "O 0.820 1.181 0.039", "Si -0.105 1.560 -1.281", "O -0.925 0.396 -2.160", "F -1.489 1.711 -0.289", "F 1.236 1.432 -2.349", "F -1.463 -3.041 -0.316", "F -0.237 3.140 -1.670", "O -1.866 0.166 1.888", "O -0.343 -1.825 1.607", "O -2.724 -1.319 -1.313", "H -0.431 0.025 -2.907", "H 2.750 -1.438 1.315", "H 3.233 2.267 1.767", "H -2.076 -0.617 -1.627", "H -3.285 -0.897 -0.642", "H -1.662 0.686 2.681", "H -1.728 0.775 1.127", "H 0.573 -1.503 1.335", "H -0.952 -0.987 1.746", "H -2.066 -2.241 -0.782", "H 2.975 0.961 -1.579", "H -0.739 -2.353 0.840"], "saddle 2": ["O 1.898 -0.898 -1.445", "Si 2.249 0.199 -0.271", "O 1.905 -0.533 1.159", "O 3.823 0.580 -0.433", "O 1.302 1.502 -0.327", "Si -0.180 2.013 -0.854", "O -1.433 0.833 -0.776", "F -0.656 2.561 0.663", "F 0.072 1.498 -2.440", "F -1.295 -2.960 0.373", "F -0.304 3.547 -1.409", "O -2.591 0.471 1.585", "O -0.600 -1.369 1.995", "O -0.873 -1.346 -1.680", "H -1.911 0.734 0.099", "H 2.463 -1.273 1.448", "H 4.206 1.296 0.097", "H -1.215 -0.215 -1.237", "H -1.090 -2.014 -0.980", "H -3.472 0.062 1.604", "H -2.661 1.273 2.128", "H 0.266 -0.992 1.708", "H -1.263 -0.638 1.941", "H 0.113 -1.330 -1.714", "H 2.225 -0.737 -2.345", "H -0.977 -2.263 1.112"], "intermediate 2": ["O 3.535 0.466 -0.839", "Si 2.155 0.050 -0.075", "O 2.300 -1.481 0.441", "O 1.781 1.076 1.164", "O 0.939 0.237 -1.120", "Si 0.035 1.129 -2.140", "O -1.477 0.914 -1.051", "F -0.140 2.713 -1.825", "F -0.839 0.338 -3.256", "F 0.460 -2.404 2.115", "F 1.240 1.438 -3.244", "O -0.920 1.408 1.479", "O -1.576 -1.222 1.806", "O -2.419 -1.552 -0.799", "H -1.337 1.191 -0.095", "H 1.627 -1.845 1.066", "H 2.349 1.104 1.949", "H -1.855 -0.013 -1.018", "H -1.957 -2.230 -1.319", "H 0.066 1.427 1.507", "H -1.236 2.178 1.975", "H -1.381 -0.251 1.794", "H -1.923 -1.421 0.903", "H -3.364 -1.679 -0.985", "H 4.388 0.302 -0.409", "H -0.452 -1.874 1.975"], "saddle 3": ["O 3.885 1.131 0.260", "Si 2.437 0.419 0.522", "O 2.656 -1.200 0.589", "O 1.876 1.047 1.939", "O 1.299 0.819 -0.545", "Si 0.388 0.315 -1.846", "O -1.081 0.839 -0.881", "F 0.426 1.628 -2.809", "F -0.693 -0.609 -2.685", "F 0.225 -1.762 -0.413", "F 1.641 -0.544 -2.514", "O -0.852 1.022 1.750", "O -1.540 -1.526 1.126", "O -3.290 -0.644 -0.794", "H -0.964 1.030 0.098", "H 1.856 -1.695 0.306", "H 2.373 0.907 2.759", "H -1.934 0.326 -0.982", "H -4.123 -0.191 -0.584", "H 0.097 1.120 1.999", "H -1.352 1.670 2.270", "H -1.348 -0.651 1.553", "H -2.318 -1.341 0.543", "H -3.496 -1.235 -1.537", "H 4.445 0.798 -0.457", "H -0.612 -1.674 0.333"], "intermediate 3": ["O 0.587 -0.038 2.210", "Si -0.005 -1.256 1.257", "O 0.641 -2.696 1.694", "O -1.633 -1.417 1.472", "O 0.216 -0.785 -0.240", "Si 1.162 -0.913 -1.661", "O 2.100 0.686 -1.058", "F 0.038 0.157 -2.450", "F 0.374 -2.261 -2.263", "F 2.347 -1.822 -0.875", "F 2.156 -0.771 -3.016", "O 0.651 2.170 0.648", "O -1.322 1.783 -0.997", "O -3.136 0.494 0.201", "H 2.492 1.212 -1.774", "H 1.596 -2.819 1.581", "H -1.977 -1.731 2.322", "H 1.610 1.312 -0.456", "H -3.748 0.072 -0.424", "H 0.929 3.030 1.000", "H 0.631 1.529 1.401", "H -2.084 1.253 -0.516", "H -0.628 2.030 -0.300", "H -0.850 1.139 -1.606", "H 0.538 -0.111 3.175", "H -2.683 -0.247 0.673"], "saddle 4": ["O -0.250 -0.920 2.507", "Si -0.489 -1.801 1.145", "O 0.392 -3.173 1.094", "O -2.085 -2.149 1.126", "O -0.093 -0.842 -0.127", "Si 1.587 -0.522 -0.838", "O 1.327 1.282 -0.440", "F 3.091 -0.161 -1.481", "F 1.770 -2.179 -1.127", "F 0.836 -0.246 -2.308", "F 2.218 -0.673 0.712", "O 0.602 1.684 2.038", "O -1.876 0.357 -1.242", "O -0.558 2.549 -1.926", "H 0.704 1.778 -1.033", "H 1.085 -3.184 0.407", "H -2.413 -2.812 0.500", "H 1.046 1.475 0.515", "H -1.021 -0.232 -0.689", "H 0.247 0.810 2.319", "H -0.142 2.300 2.115", "H -1.497 1.241 -1.525", "H -2.600 0.544 -0.620", "H -0.402 2.669 -2.877", "H -0.626 -1.211 3.352", "H -0.851 3.415 -1.596"], "intermediate 4": ["O -1.775 2.685 1.103", "Si -0.339 2.115 0.593", "O 0.506 1.584 1.869", "O 0.320 3.366 -0.212", "O -0.607 0.852 -0.479", "Si 0.565 0.184 -1.830", "O 0.979 -1.200 -0.666", "F 1.632 -0.438 -2.948", "F 0.136 1.476 -2.793", "F -0.709 -0.754 -2.349", "F 1.763 1.071 -1.046", "O -2.547 -0.684 0.050", "O 2.227 -0.503 1.573", "O -0.952 -2.925 -0.040", "H 0.265 -1.865 -0.442", "H 1.163 0.852 1.776", "H 1.101 3.167 -0.751", "H 1.476 -0.976 0.172", "H -1.426 0.241 -0.271", "H -2.908 -0.522 0.936", "H -2.106 -1.565 0.097", "H 3.162 -0.270 1.454", "H 2.210 -1.153 2.295", "H -0.787 -3.444 0.765", "H -2.199 2.284 1.876", "H -1.148 -3.577 -0.732"], "saddle 5": ["O -0.108 -1.357 2.027", "Si -0.873 -1.900 0.670", "O 0.023 -2.949 -0.202", "O -2.200 -2.694 1.197", "O -1.152 -0.593 -0.251", "Si 1.088 0.090 -2.197", "O 1.365 1.007 -0.759", "F 2.323 0.361 -3.209", "F 0.079 -0.975 -2.923", "F 1.816 -1.198 -1.399", "F 0.133 1.344 -2.716", "O 0.086 3.053 -0.057", "O 2.158 0.117 1.468", "O -2.098 1.693 0.874", "H 0.838 1.881 -0.540", "H 0.751 -2.554 -0.718", "H -2.727 -3.205 0.563", "H 1.741 0.598 0.118", "H -1.511 0.229 0.167", "H -0.765 2.678 0.280", "H -0.157 3.654 -0.779", "H 2.924 -0.477 1.415", "H 1.408 -0.445 1.776", "H -2.158 1.654 1.842", "H 0.001 -1.960 2.779", "H -2.985 1.949 0.574"], "the products' complex": ["O -1.657 -1.979 0.066", "Si -0.435 -2.057 -1.041", "O 1.012 -2.330 -0.346", "O -0.641 -3.330 -2.042", "O -0.508 -0.662 -1.873", "Si 2.441 1.360 -0.476", "O 0.823 1.577 -0.880", "F 2.922 2.624 -1.464", "F 1.946 0.063 0.542", "F 3.363 0.310 -1.307", "F 3.089 2.085 0.826", "O -1.046 1.736 1.034", "O 0.297 0.393 2.745", "O -3.054 0.311 0.478", "H 0.669 2.291 -1.520", "H 1.464 -1.560 0.053", "H -1.522 -3.509 -2.402", "H -0.403 1.705 0.268", "H -0.099 0.154 -1.509", "H -0.567 1.237 1.796", "H -1.890 1.178 0.772", "H 0.671 0.906 3.479", "H 1.048 0.198 2.151", "H -2.644 -0.571 0.295", "H -1.778 -2.704 0.699", "H -3.499 0.571 -0.343"], "saddle 6": ["O 2.832 -0.509 -1.420", "Si 1.411 -0.605 -0.630", "O 0.172 -1.076 -1.609", "O 1.687 -1.641 0.582", "O 0.920 0.869 -0.088", "Si 0.603 2.776 -1.185", "O -0.972 2.512 -1.015", "F 1.474 3.305 0.053", "F 0.541 4.195 -1.983", "F 1.439 1.965 -2.294", "F 0.139 1.062 2.272", "O -0.414 -2.789 1.888", "O -1.663 -0.427 1.947", "O -2.093 0.085 -0.603", "H 2.929 0.174 -2.101", "H 0.241 -1.907 -2.102", "H 0.933 -2.077 1.050", "H -1.354 1.626 -0.789", "H -0.864 -3.498 1.399", "H 0.651 0.969 0.891", "H -0.191 -3.174 2.753", "H -1.268 -1.345 1.968", "H -0.814 0.292 2.147", "H -1.929 -0.267 0.991", "H -2.957 -0.037 -1.027", "H -1.451 -0.475 -1.097"]}, "run_times": ["search by a learned potential (OrbMol-v2) plus a model of solvation (26 atoms): 608 s on 32 vCPUs (AMD EPYC).", "convergence of saddles, with the descents to their ends, by B3LYP-D4 in C-PCM water, in PySCF, 7 runs (26 atoms): 453 to 795 s each on 8 vCPUs (AMD EPYC, Intel Xeon).", "relaxation of the lowest candidates by B3LYP-D4 in C-PCM water, in PySCF, 7 runs (26 atoms): 58 to 504 s each on 8 vCPUs (AMD EPYC, Intel Xeon).", "vibrations by B3LYP-D4 in C-PCM water, in PySCF, 12 runs (26 atoms): 414 to 683 s each on 32 vCPUs (AMD EPYC, Intel Xeon).", "def2-TZVPD single points in PySCF, in four functionals in SMD water, and in ωB97M-V also in C-PCM and a vacuum, 13 runs (26 atoms): 551 to 833 s each on 8 vCPUs (AMD EPYC).", "search by a learned potential (OrbMol-v2) plus a model of solvation, 2 runs (13 atoms): 153 to 159 s each on 16 vCPUs (AMD EPYC).", "relaxation of the lowest candidates by B3LYP-D4 in C-PCM water, in PySCF, 5 runs (2 to 13 atoms): 12 to 459 s each on 4 vCPUs (AMD EPYC).", "vibrations by B3LYP-D4 in C-PCM water, in PySCF (13 atoms): 144 s on 16 vCPUs (AMD EPYC).", "vibrations by B3LYP-D4 in C-PCM water, in PySCF, 4 runs (2 to 13 atoms): 7 to 175 s each on 4 vCPUs (AMD EPYC).", "search by a learned potential (OrbMol-v2) plus a model of solvation, 3 runs (2 to 9 atoms): 11 to 208 s each on 4 vCPUs (AMD EPYC).", "def2-TZVPD single points in PySCF, in four functionals in SMD water, and in ωB97M-V also in C-PCM and a vacuum, 5 runs (2 to 13 atoms): 11 to 222 s each on 4 vCPUs (AMD EPYC, Intel Xeon)."]}